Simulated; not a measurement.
{"formula": "BaLa2MnSe5", "space_group": "I4/mcm", "property": "phonon spectrum", "method": {"name": "harmonic phonons by finite displacements in r²SCAN+rVV10", "program": "The DFT code for the forces and phonopy 4.13 for the interpolation, with our own scripts for the force constants and sums", "known_error": "In our tests of r²SCAN on magnetic insulators, mostly with a U, the highest optical frequency at Γ, without any longitudinal shift, was typically 1% from the measured one and at worst 35% (17 crystals), and the entropy, which lacks the spins' part, up to 22% too low (4)."}, "notes": ["The force constants are from frozen waves at 4 distinct wavevectors, on a superlattice that is at least 16 Å across.", "The LO–TO splitting is from Born charges and ε∞ found by perturbation theory with PBEsol+U, on the crystal as relaxed in PBEsol+U, with a U of 3.9 eV on Mn, so the longitudinal modes and the highest frequency are less sure than the rest.", "The optical frequencies at Γ are without the shift of the longitudinal modes.", "The sums over the modes are given whether or not the crystal survives to each temperature, and leave out anharmonicity, thermal expansion and the spins' part.", "An instability between the calculated wavevectors could be missed, as could a weak one to a uniform strain.", "The Debye temperature is that of a Debye spectrum with the same mean frequency, and can lie far from the usual one, which rests on the sound waves.", "The dispersion's lines are in the reciprocal axes of the conventional cell, and run from Γ up to the wave that doubles the primitive cell. A point with * is interpolated, which is least sure for the lowest branches, and can make a real mode imaginary. At ζ = 0 the longitudinal modes have their shift for that direction.", "Wavevectors q are in the reciprocal axes of the conventional cell.", "The remaining notes are on the crystal's structure and ground state.", "Without a U, the gap in r²SCAN+rVV10 of a compound with moments on an open d shell can be several times too narrow.", "r²SCAN+rVV10 can choose the wrong magnetic order, or give one to a crystal that really has none."], "structure": {"cell": {"a": 8.274, "c": 14.383}, "sites": [["Ba", "4a", 0, 0, 0.25], ["La", "8h", 0.1591, 0.6591, 0], ["Mn", "4b", 0, 0.5, 0.25], ["Se", "4c", 0, 0, 0], ["Se", "16l", 0.1545, 0.6545, 0.3642]], "relaxed_in": "r²SCAN+rVV10", "starting_structure": "a guess, made by putting other elements into another crystal's structure, and relaxing or resizing it with learned potentials"}, "values": {"has_imaginary_modes": false, "highest_frequency_cm-1": 296, "optical_frequencies_at_gamma_cm-1": [54, 55, 59, 59, 61, 66, 66, 69, 70, 70, 74, 74, 75, 79, 79, 80, 86, 87, 87, 91, 94, 96, 96, 98, 100, 100, 101, 105, 119, 119, 126, 126, 126, 129, 129, 136, 136, 142, 142, 154, 154, 165, 179, 220, 227, 242, 242, 252, 252, 276, 279], "highest_longitudinal_frequency_at_gamma_cm-1": 296, "frequencies_at_zone_boundary_cm-1": {"q = (0, 0, 1)": [35, 35, 38, 56, 56, 56, 65, 65, 67, 67, 68, 70, 73, 73, 75, 78, 82, 82, 82, 83, 83, 90, 96, 97, 97, 97, 97, 102, 103, 104, 114, 118, 118, 119, 126, 126, 132, 132, 135, 146, 146, 147, 148, 150, 156, 156, 235, 235, 242, 242, 252, 252, 275, 296], "q = (1/2, 0, 1/2)": [40, 40, 49, 49, 56, 56, 66, 66, 69, 69, 70, 70, 72, 72, 77, 77, 78, 78, 82, 82, 83, 83, 88, 88, 96, 96, 100, 100, 107, 107, 111, 111, 117, 117, 119, 119, 138, 138, 144, 144, 148, 148, 157, 157, 165, 165, 227, 227, 242, 242, 256, 256, 281, 281], "q = (1/2, 1/2, 0)": [43, 49, 50, 52, 54, 54, 58, 59, 60, 62, 66, 70, 70, 70, 72, 75, 77, 82, 83, 88, 88, 90, 92, 95, 96, 96, 97, 108, 108, 110, 112, 117, 118, 118, 122, 125, 129, 134, 145, 145, 145, 146, 151, 152, 153, 180, 225, 234, 241, 242, 253, 254, 277, 284]}, "dispersion_cm-1": {"(ζ, 0, 0)": {"ζ = 0": [0, 0, 0, 54, 55, 59, 59, 61, 66, 66, 69, 70, 70, 74, 74, 75, 79, 79, 80, 86, 87, 91, 91, 94, 96, 98, 100, 100, 101, 105, 112, 119, 119, 126, 126, 126, 129, 136, 136, 140, 142, 151, 154, 165, 169, 179, 220, 227, 242, 242, 251, 263, 276, 279], "ζ = 1/2*": [37, 43, 46, 53, 56, 59, 63, 64, 67, 69, 69, 71, 73, 73, 75, 77, 77, 79, 80, 82, 85, 86, 89, 91, 92, 99, 100, 101, 103, 106, 109, 112, 116, 118, 119, 127, 129, 143, 144, 145, 148, 151, 154, 154, 166, 167, 226, 230, 242, 242, 255, 258, 276, 284], "ζ = 1": [35, 35, 38, 56, 56, 56, 65, 65, 67, 67, 68, 70, 73, 73, 75, 78, 82, 82, 82, 83, 83, 90, 96, 97, 97, 97, 97, 102, 103, 104, 114, 118, 118, 119, 126, 126, 132, 132, 135, 146, 146, 147, 148, 150, 156, 156, 235, 235, 242, 242, 252, 252, 275, 296]}, "(ζ, ζ, 0)": {"ζ = 0": [0, 0, 0, 54, 55, 59, 59, 61, 66, 66, 69, 70, 70, 74, 74, 75, 79, 79, 80, 86, 87, 91, 91, 94, 96, 98, 100, 100, 101, 105, 112, 119, 119, 126, 126, 126, 129, 136, 136, 140, 142, 151, 154, 165, 169, 179, 220, 227, 242, 242, 251, 263, 276, 279], "ζ = 1/4*": [27, 29, 46, 52, 55, 57, 62, 64, 65, 67, 68, 69, 71, 75, 76, 76, 79, 81, 82, 82, 83, 84, 91, 93, 96, 97, 97, 98, 101, 102, 110, 113, 120, 123, 123, 129, 135, 137, 139, 145, 146, 151, 151, 158, 165, 178, 222, 229, 242, 242, 253, 259, 276, 282], "ζ = 1/2": [43, 49, 50, 52, 54, 54, 58, 59, 60, 62, 66, 70, 70, 70, 72, 75, 77, 82, 83, 88, 88, 90, 92, 95, 96, 96, 97, 108, 108, 110, 112, 117, 118, 118, 122, 125, 129, 134, 145, 145, 145, 146, 151, 152, 153, 180, 225, 234, 241, 242, 253, 254, 277, 284]}, "(0, 0, ζ)": {"ζ = 0": [0, 0, 0, 54, 55, 59, 59, 66, 66, 69, 70, 70, 71, 74, 74, 75, 79, 79, 80, 87, 87, 89, 91, 94, 96, 96, 98, 100, 100, 101, 119, 119, 126, 126, 126, 128, 129, 129, 136, 136, 142, 142, 154, 154, 175, 179, 220, 227, 242, 242, 251, 251, 279, 296], "ζ = 1/2*": [23, 23, 44, 45, 56, 59, 59, 65, 65, 67, 67, 69, 73, 73, 74, 78, 79, 83, 83, 86, 86, 92, 92, 93, 93, 97, 100, 100, 100, 109, 112, 118, 122, 123, 127, 128, 128, 132, 132, 135, 145, 145, 155, 155, 165, 166, 229, 231, 242, 242, 252, 252, 277, 296], "ζ = 1": [35, 35, 38, 56, 56, 56, 65, 65, 67, 67, 68, 70, 73, 73, 75, 78, 82, 82, 82, 83, 83, 90, 96, 97, 97, 97, 97, 102, 103, 104, 114, 118, 118, 119, 126, 126, 132, 132, 135, 146, 146, 147, 148, 150, 156, 156, 235, 235, 242, 242, 252, 252, 275, 296]}}, "density_of_states": {"bin_width_cm-1": 20, "percent_of_modes": [0, 2, 9, 21, 17, 13, 8, 11, 3, 0, 0, 4, 7, 2, 2]}, "mean_frequency_cm-1": 120, "mean_frequency_by_element_cm-1": {"Ba": 66, "La": 103, "Mn": 184, "Se": 124}, "debye_temperature_of_the_mean_frequency_K": 230, "widest_gap_cm-1": 40, "branch_groups": [{"branches": 46, "range_cm-1": [0, 180], "kinetic_energy_percent": {"Se": 55, "La": 26, "Ba": 13}}, {"branches": 4, "range_cm-1": [220, 243], "kinetic_energy_percent": {"Se": 72, "Mn": 23}}, {"branches": 2, "range_cm-1": [251, 263], "kinetic_energy_percent": {"Se": 59, "Mn": 39}}, {"branches": 2, "range_cm-1": [275, 296], "kinetic_energy_percent": {"Mn": 57, "Se": 42}}], "zero_point_energy_meV_per_atom": 22.3, "vibrational_free_energy_meV_per_atom": {"50 K": 21, "100 K": 15, "200 K": -12, "298 K": -51, "600 K": -213, "1000 K": -488}, "vibrational_entropy_J_per_K_mol_atoms": {"50 K": 7.0, "100 K": 18.0, "200 K": 32.9, "298 K": 42.3, "600 K": 59.5, "1000 K": 72.1}, "isochoric_heat_capacity_J_per_K_mol_atoms": {"50 K": 12.0, "100 K": 19.3, "200 K": 23.1, "298 K": 24.1, "600 K": 24.7, "1000 K": 24.9}, "isochoric_specific_heat_at_298_K_J_per_g_K": 0.251, "mean_on_site_force_constant_N_per_m": {"Ba": 39, "La": 101, "Mn": 129, "Se": 90}, "rms_displacement_along_one_axis_at_298_K_Å": {"Ba": 0.122, "La": 0.096, "Mn": 0.104, "Se": 0.112}, "rms_displacement_along_one_axis_at_0_K_Å": {"Ba": 0.045, "La": 0.038, "Mn": 0.047, "Se": 0.047}, "rms_displacement_by_axis_at_298_K_Å": {"Ba": {"c": 0.131, "perpendicular to c": 0.117}, "La": {"c": 0.102, "perpendicular to c": 0.092}, "Mn": {"c": 0.086, "perpendicular to c": 0.111}, "Se": {"c": 0.112, "perpendicular to c": 0.112}}}, "ground_state": {"method": "r²SCAN+rVV10", "program": "dft", "energy_above_hull_meV_per_atom": 0, "magnetic_order": "antiferromagnetic"}, "notes_on_the_results": {"notes": ["The zone's boundary is listed only where a wave doubles the cell. The softest mode there has 47% of its kinetic energy on Se and 42% on La, and moves the atoms mostly perpendicular to c.", "The forces are those of its calculated antiferromagnetic order at 0 K."]}, "run_times": {"this_property": ["r²SCAN+rVV10 single point, 42 runs (spin-polarised): from 25 s (18 atoms, 4×4×4 k-mesh) to 2.5 min (36 atoms, 32 k-points) on 16 vCPUs (AMD EPYC), summing to 66 min.", "PBEsol+U single point, 2 runs (18 atoms, spin-polarised): 22 s (3×3×3 k-mesh) and 41 s (75 k-points) on 4 vCPUs (AMD EPYC).", "PBEsol+U relaxation (18 atoms, 3×3×3 k-mesh, spin-polarised, 5 steps): 13 s on 16 vCPUs (AMD EPYC).", "PBEsol+U single point with band energies (18 atoms, 75 k-points, bands at 38 k-points, spin-polarised): 40 s on 16 vCPUs (AMD EPYC).", "PBEsol+U single point with band energies (18 atoms, 75 k-points, bands at 10 k-points, spin-polarised): 61 s on 4 vCPUs (AMD EPYC).", "PBEsol+U DFPT permittivity and Born charges with their ground state (18 atoms, 75 k-points, further k-points of its own for the field's response, spin-polarised): 2.6 min on 16 vCPUs (AMD EPYC).", "phonopy, phonon spectrum and thermal properties from given force constants (18 atoms): 3 s on 4 vCPUs (AMD EPYC).", "phonopy, phonon density of states from given force constants (18 atoms): 2 s on 4 vCPUs (AMD EPYC).", "phonopy, phonon dispersion from given force constants (18 atoms): 2 s on 4 vCPUs (AMD EPYC).", "Together these used 19 vCPU-hours."]}}